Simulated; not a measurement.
{"formula": "Cs6Cl5", "space_group": "C2/m", "property": "electric field gradients and quadrupole couplings", "method": {"name": "r²SCAN+rVV10", "program": "dft", "known_error": "In our tests on 74 crystals, none a known magnet or with a U, 83 quadrupole couplings lay typically 10% from the measured ones, but small ones can be far off, and in four salts with nearly degenerate d orbitals Fe's Mössbauer splittings were mostly 1.6 to 3 times too large."}, "notes": ["The gradients are for atoms at rest. Vzz is the tensor's principal value of largest size. A coupling is the size of eQVzz/h, for the isotope's tabulated quadrupole moment Q (Stone, IAEA, INDC(NDS)-0833, 2021). A site's number counts its element's sites in the structure's order.", "The gradients are those of the magnetic state, whose order, uneven filling of the orbitals or slight distortion can give a site a gradient or an asymmetry that the structure's symmetry forbids. Where it makes a site's atoms differ, the largest is given. An NQR line leaves out the hyperfine field of that order, which would split it.", "The remaining notes are on the crystal's structure and ground state.", "r²SCAN+rVV10 can choose the wrong magnetic order, or give one to a crystal that really has none."], "caution": "The crystal's structure or ground state is in some doubt; see the notes after the results.", "structure": {"cell": {"a": 8.523, "b": 14.768, "c": 8.525, "beta": 109.48}, "sites": [["Cs", "4i", 0.2471, 0, 0.752], ["Cs", "8j", 0.2476, 0.1684, 0.2483], ["Cl", "2a", 0, 0, 0], ["Cl", "4g", 0, 0.3339, 0], ["Cl", "4h", 0, 0.1668, 0.5]], "relaxed_in": "r²SCAN+rVV10", "starting_structure": "a calculated one from the Alexandria database"}, "values": {"sites": {"Cs1": {"Vzz_1e21_V_per_m2": 2.66, "asymmetry": 0.11, "isotope": "133Cs", "quadrupole_coupling_size_MHz": 0.221, "highest_NQR_line_MHz": 0.047}, "Cs2": {"Vzz_1e21_V_per_m2": 2.69, "asymmetry": 0.07, "isotope": "133Cs", "quadrupole_coupling_size_MHz": 0.223, "highest_NQR_line_MHz": 0.048}, "Cl1": {"Vzz_1e21_V_per_m2": 0.173, "asymmetry": 0.27, "Vzz_axis": "along b", "isotope": "35Cl", "quadrupole_coupling_size_MHz": 0.342, "highest_NQR_line_MHz": 0.173}, "Cl2": {"Vzz_1e21_V_per_m2": 0.106, "asymmetry": 0.58, "Vzz_axis": "along a", "isotope": "35Cl", "quadrupole_coupling_size_MHz": 0.209, "highest_NQR_line_MHz": 0.11}, "Cl3": {"Vzz_1e21_V_per_m2": 0.138, "asymmetry": 0.03, "Vzz_axis": "at 53° to its shortest bond (to Cs)", "isotope": "35Cl", "quadrupole_coupling_size_MHz": 0.272, "highest_NQR_line_MHz": 0.136}}}, "ground_state": {"method": "r²SCAN+rVV10", "program": "dft", "energy_above_hull_meV_per_atom": 54, "magnetic_order": "ferromagnetic", "kind_of_order_is_decided_in_this_method": false}, "notes_on_the_results": {"notes": ["By Löwdin's projections, Cl1's p orbital along the axis of Vzz holds 1.83 electrons, and the two across it 1.83 each on average; Cl2's p orbital along the axis of Vzz holds 1.83 electrons, and the two across it 1.83 each on average; Cl3's p orbital along the axis of Vzz holds 1.83 electrons, and the two across it 1.83 each on average. These counts move charge from anions to cations, so they compare only between sites with like neighbours, and to about 0.03 electron. In our tests an imbalance of under 0.2 electron followed the gradient poorly.", "The remaining notes are on the crystal's structure and ground state.", "The magnetic order is undecided, since a rougher run with opposed spins, which are slight within the atomic spheres, ended near or below parallel spins and wasn't followed up.", "In r²SCAN+rVV10, a gap as narrow as this crystal's is often half the real one, or less."]}, "run_times": {"this_property": ["r²SCAN+rVV10 single point with electric field gradients (11 atoms, 100 k-points, spin-polarised): 25 s on 16 vCPUs (Intel Xeon).", "r²SCAN+rVV10 single point (11 atoms, 100 k-points, spin-polarised): 32 s on 16 vCPUs (Intel Xeon).", "Together these used 15 vCPU-minutes."]}}